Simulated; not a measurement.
{"step": "CHCCH* → CHC* + CH*", "face": "hexagonal MoSi₂(10-11)", "about": "Part of a network of reactions for the thermal atomic layer deposition of MoSi2 on itself. The slab was cut from the crystal at rev-vdW-DF2's lattice (a = 4.612, c = 6.600 Å), and is 6.8 Å thick, with its lowest 45% of atoms held and Si outermost. In rev-vdW-DF2 it had the lowest surface energy, by only 0.7%, of 24 endings of 6 low-index faces that aren't polar, each in its smallest cell, at chemical potentials midway between those of the film's equilibria with its two neighbouring solids. In rev-vdW-DF2's tests of this slab with Cl, CO and an adatom, a finer k-mesh than the energies' moved an energy of adsorption by up to 0.02 eV (1.5%), a wider cell (where the site was the same) by 0.02 eV (1.3%), and more held layers by 0.03 eV (2.0%), where the percentages are of those energies' mean size. The solid MoSi2 of a cycle's reactions is the usual form, against which this one's static energy is +0.028 eV an atom in rev-vdW-DF2. The film is taken to be this form of the crystal, though it may grow in another, or be amorphous.", "method": "Plane-wave PAW DFT in our DFT code. rev-vdW-DF2 made the structures and vibrations, from starts that learned potentials proposed, and r²SCAN+rVV10, optB88-vdW and RPBE are single points on those structures. optB88-vdW is close kin to rev-vdW-DF2, so their agreement shows little, and RPBE has no dispersion, so it binds large fragments too weakly. A star marks what is adsorbed. Each fragment is alone in its cell on a clean face, where a film that grows is crowded and rough. Energies are electronic, with no zero-point energy unless they say so. The slab is Mo18Si42, with its lowest 27 atoms held, in a cell of 1.07 nm² by 22.5 Å, with a dipole correction. Its k-mesh is 2×2 shifted for structures and 3×3 for energies, which are extrapolated from a Gaussian smearing of 0.2 eV. Each energy had a search for lower electronic states. rev-vdW-DF2's also tested for a magnet, and the other methods have spin only where it found one. Wavenumbers are with the slab held still, so by the reduced mass the stretch of a bond to one of its atoms is too low, by up to about half where that atom is much the lighter. Reactants and products are each at their lowest found, and apart, from runs that aren't among those timed here. Atoms count as bonded within 1.22 times the sum of their covalent radii plus 0.1 Å, and hollows of different stacking aren't told apart.", "search": "The learned potential PET-MAD began 18 scans and 40 guesses with the bonds half made, and refined the lowest, which it also tried at 24 other places. Another learned potential climbed from 32 copies of the lowest tops. DFT tried 2 of the lowest paths, and a lower one may exist. Moves between sites and conformers are taken to be faster than the step. One calculator jumped between all these structures, which is the likely cause of any warning on its trajectory's energy.", "known_errors": ["Against 15 barriers of small molecules on Ru, Rh, Ir and NiAl, derived from measurements (three are those of functionals that match molecular beams, one of them RPBE), the mean absolute error was 0.41 eV (46% of the mean size) in rev-vdW-DF2, 0.50 (55%) in r²SCAN+rVV10, 0.35 (39%) in optB88-vdW and 0.16 (18%) in RPBE. On average rev-vdW-DF2 put the 7 from the gas 0.56 eV (77%) too low, the 5 splittings on the surface 0.29 eV (31%) too low and the 3 recombinations 0.28 eV (22%) too high. In rev-vdW-DF2, 29 differences between them of over 0.2 eV (0.87 on average) were 58% off, and 86% had the right sign. So rev-vdW-DF2 missed our pass mark (0.2 eV and 25%, with differences under 50% off and 85% right in sign). RPBE met it. Trends between faces are barely tested. No measured case had a halogen, a precursor or a large ligand, or was on Mo or a silicide.", "A random 162 steps were searched again on PET-MAD alone, about three times as hard and from another seed. In rev-vdW-DF2 its top was over 0.1 eV lower (about 14% of a typical barrier) in 24, and that much higher in 11. Only 10 of the lower ones were converged saddles that lead to the products, and those were at most 0.5 eV lower.", "As a test of the program alone, VASP made r²SCAN+rVV10 single points on the same structures for 1099 steps of smaller fragments without spin. Its barriers differed from our DFT code's by a mean 0.004 eV (0.6% of their mean size), and by at most 0.03."], "outcome": "The top is a saddle that was converged on DFT's forces, with a negative curvature along its mode. DFT relaxations from its two sides gave the structures before and after it. Those could stop at 0.05 eV/Å, so either may be a shelf and no true minimum.", "top_above_the_reactants_eV": {"rev-vdW-DF2": 1.89, "r²SCAN+rVV10": 1.93, "optB88-vdW": 1.83, "RPBE": 1.97, "range": "0.14 eV, 7% of their mean size (0.10 eV without RPBE)"}, "reaction_energy_eV": {"rev-vdW-DF2": 0.28, "r²SCAN+rVV10": 0.21, "optB88-vdW": 0.25, "RPBE": 0.48, "range": "0.27 eV, 89% of their mean size (0.07 eV without RPBE)", "signs": "agree"}, "rates": {"about": "By transition-state theory, at kT/h over the highest in free energy of the top and the two sides, with no tunnelling, diffusion or count of equivalent paths. Where two fragments meet, a constant is per site, and is to be multiplied by both coverages. The adsorbate's atoms vibrate harmonically on a rigid slab, with imaginary modes and those under 50 cm⁻¹ raised to that, which understates the entropy of what is loosely bound.", "°C": [200, 300, 400], "forward": {"rev-vdW-DF2_zero_point_change_to_the_top_eV": -0.07, "rev-vdW-DF2_prefactor_over_the_top_at_300_°C_per_s": "1.1e+13", "log10_rate_constant_per_s": {"rev-vdW-DF2": [-6.5, -3.0, -0.6], "r²SCAN+rVV10": [-6.8, -3.3, -0.8], "optB88-vdW": [-5.8, -2.4, -0.1], "RPBE": [-7.3, -3.7, -1.2], "range": [1.5, 1.3, 1.1], "range_without_RPBE": [1.0, 0.9, 0.7]}}, "backward": {"rev-vdW-DF2_zero_point_change_to_the_top_eV": -0.04, "rev-vdW-DF2_prefactor_over_the_top_at_300_°C_per_s": "8.6e+12", "log10_rate_constant_per_s": {"rev-vdW-DF2": [-3.8, -0.9, 1.2], "r²SCAN+rVV10": [-5.0, -1.8, 0.4], "optB88-vdW": [-3.5, -0.6, 1.5], "RPBE": [-2.6, 0.2, 2.1], "range": [2.4, 2.0, 1.7], "range_without_RPBE": [1.5, 1.2, 1.1]}}}, "in_rev-vdW-DF2": {"apart": {"CHCCH*": "C to 2 Si; C to 1 Mo and 1 Si (×2)", "CH*": "C to 1 Mo and 3 Si", "CHC*": "C to 1 Mo and 2 Si; C to 1 Mo and 1 Si"}, "along_the_path": {"before": {"eV_against_the_top_on_the_structures_mesh": -1.07, "parting_C1–C3_Å": 1.52, "bonded": "C to 2 Si; C to 1 Mo and 2 Si; C to 1 Mo and 1 Si"}, "top": {"eV_against_the_top_on_the_structures_mesh": 0.0, "parting_C1–C3_Å": 2.31, "bonded": "C to 2 Si; C to 1 Mo and 2 Si; C to 1 Mo and 1 Si"}, "after": {"eV_against_the_top_on_the_structures_mesh": -0.98, "parting_C1–C3_Å": 3.56, "bonded": "C to 3 Si; C to 1 Mo and 2 Si; C to 1 Mo and 1 Si"}}, "at_the_top": {"bonds_to_the_slab_Å": {"C1–Si(s)": [1.81, 1.88], "C3–Si(s)": [1.85, 2.06], "C3–Mo(s)": [2.3], "C4–Si(s)": [1.86], "C4–Mo(s)": [2.37]}, "own_bonds_Å": {"C1–H2": 1.09, "C3–C4": 1.41, "C4–H5": 1.1}, "bader_charge_e": -3.33, "bader_charges_e": {"C1": -1.42, "H2": 0.09, "C3": -1.22, "C4": -0.85, "H5": 0.06}, "work_function_eV": {"clean": 5.07, "with_it": 4.7}, "d_band_centre_of_the_bonded_atoms_when_clean_eV": -0.28, "largest_move_of_a_slab_atom_Å": 0.43, "wavenumbers_cm-1": "152i 304 403 425 495 527 603 634 688 752 849 1127 1236 3010 3107", "structure_Å": "C1 0.00 0.00 1.20; H2 -0.31 -0.20 2.23; C3 -2.08 -0.12 0.20; C4 -3.35 0.45 0.47; H5 -3.44 1.26 1.20; Si(s) -0.52 1.19 -0.06; Si(s) 1.22 -0.87 0.06; Mo(s) -2.56 1.14 -1.66; Si(s) -1.58 -1.37 -1.08; Si(s) -4.84 -0.19 -0.45"}}, "run_times": ["a search for a fragment's poses with the learned potential PET-MAD (65 atoms): 297 s on 16 vCPUs (AMD EPYC).", "a search for a step's saddles with the learned potential PET-MAD (65 atoms): 534 s on 16 vCPUs (AMD EPYC).", "rev-vdW-DF2 search for a saddle and its ends in our DFT code, with the learned potential PET-MAD choosing the steps (65 atoms): 1,032 s on 16 vCPUs (Intel Xeon).", "rev-vdW-DF2 relaxation of a slab in our DFT code (60 atoms): 35 s on 16 vCPUs (Intel Xeon).", "rev-vdW-DF2 single point on a slab in our DFT code, with a search for lower electronic states, 3 runs (60 to 65 atoms): 17 to 202 s each on 16 vCPUs (AMD EPYC).", "r²SCAN+rVV10 single point on a slab in our DFT code, with a search for lower electronic states, 2 runs (60 to 65 atoms): 61 to 92 s each on 16 vCPUs (AMD EPYC, Intel Xeon).", "optB88-vdW single point on a slab in our DFT code, with a search for lower electronic states, 2 runs (60 to 65 atoms): 51 to 101 s each on 16 vCPUs (Intel Xeon).", "RPBE single point on a slab in our DFT code, with a search for lower electronic states, 2 runs (60 to 65 atoms): 18 to 34 s each on 16 vCPUs (AMD EPYC, Intel Xeon).", "searches for saddles and their ends with a learned potential, and not DFT (65 atoms): 30 s on one shared H100.", "rev-vdW-DF2 force constants of an adsorbate by finite differences in our DFT code (65 atoms): 273 s on 16 vCPUs (AMD EPYC)."]}